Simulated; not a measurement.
{"formula": "Sm2Mn3Sb4S12", "space_group": "P-1", "property": "band gap", "method": {"name": "HSE06, without phonons or spin–orbit coupling, but for the values that name the coupling", "program": "our DFT code", "known_error": "In our tests on eight chalcogenides of divalent manganese, HSE06 missed the measured gap by 0.3 eV on average, and was about 1 eV too narrow in the one oxide."}, "notes": ["Whether the gap is direct is judged in the zone of the magnetic cell, which is twice as large as the crystal's primitive cell and folds its bands.", "Real 4f levels can lie within the gap, and absorb light below it.", "That is with the moments along c, and is only an estimate, since a magnet's band edges may be other states in the two methods.", "The remaining notes are on the crystal's structure and ground state.", "Sm is calculated as trivalent, with its 4f electrons held in the core, so their moment and levels are left out. Its PAW file is pslibrary's, regenerated with an added f projector that was set by agreement with VASP.", "Sm's empty 4f level may really lie below the conduction band, and narrow the gap.", "The ground state's values with spin–orbit coupling are our DFT code's without it, plus the changes that VASP finds in r²SCAN, since our DFT code can't add it with our PAW files that hold 4f electrons in the core.", "r²SCAN can choose the wrong magnetic order, or give one to a crystal that really has none."], "structure": {"cell": {"a": 3.877, "b": 10.202, "c": 12.133, "alpha": 93.6, "beta": 98.51, "gamma": 100.7}, "sites": [["Sm", "2i", 0.1135, 0.3455, 0.8622], ["Mn", "1a", 0, 0, 0], ["Mn", "2i", 0.2229, 0.9937, 0.3822], ["Sb", "2i", 0.2829, 0.7349, 0.8201], ["Sb", "2i", 0.493, 0.3351, 0.5523], ["S", "2i", 0.0832, 0.4712, 0.6526], ["S", "2i", 0.1373, 0.0857, 0.1964], ["S", "2i", 0.187, 0.862, 0.544], ["S", "2i", 0.2677, 0.443, 0.1018], ["S", "2i", 0.4174, 0.8187, 0.024], ["S", "2i", 0.478, 0.1967, 0.7123]], "relaxed_in": "r²SCAN", "starting_structure": "a measured one from the Crystallography Open Database"}, "values": {"band_gap_eV": 1.7, "gap_type": "indirect", "least_direct_gap_eV": 2.03, "band_gap_with_spin_orbit_eV": 1.67}, "measured": ["Measured on Sm2Mn3Sb4S12 (C2/m): optical gap 1.5 eV."], "ground_state": {"method": "r²SCAN", "program": "our DFT code", "energy_above_hull_meV_per_atom": 13, "band_gap_eV": 1.19, "band_gap_with_spin_orbit_eV": 1.16, "magnetic_order_without_4f_moments": "antiferromagnetic"}, "notes_on_the_results": {"notes": ["The gap with spin–orbit coupling is HSE06's, less the 0.03 eV that the coupling takes from the gap in VASP's r²SCAN on this structure.", "The remaining notes are on the crystal's structure and ground state.", "The crystal's relaxation began in space group C2/m with 21 atoms in the primitive cell, and didn't keep that symmetry."]}, "run_times": {"this_property": ["Our DFT code, HSE06 single point with band energies (42 atoms, 6 k-points, bands at 8 k-points, spin-polarised): 14 min on 32 vCPUs (AMD EPYC)."]}}